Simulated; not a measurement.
{"formula": "MnPd14Zn", "space_group": "Amm2", "property": "magnetocrystalline anisotropy and orbital moments", "method": {"name": "r²SCAN with spin–orbit coupling, in the projected form, by second variation, summed by tetrahedra", "program": "dft", "known_error": "On 20 ferromagnetic metals in our tests, given their measured structures and orders, it had the measured easy direction for 16 and the anisotropy constant within a factor of two for 10, but another order can reverse its sign. r²SCAN has no unique form for spins that can tilt. On 60 random magnets with small cells, in the DFT code but with smearing, older PAW data and coarser k-meshes, the spin–orbit part in its multicollinear form, which we trust less, differed from the projected form's by a median of 21%, and had the other sign for 6. In the projected form, second variation came within 10% of self-consistent runs for 56 of the 58 of those that had both."}, "notes": ["The anisotropy field is 2K/M, the magnetic hardness is √(K/μ₀M²), and the bound on the energy product is for a coercivity as large as that field.", "The anisotropy is for 0 K, and includes the dipolar energy. We haven't tested the orbital moments against measurements.", "An element's sites are numbered as they come in the structure.", "The remaining notes are on the crystal's structure and ground state.", "r²SCAN can give a metal moments that are too large, or that the real one lacks, and can choose the wrong order."], "structure": {"cell": {"a": 9.013, "b": 5.563, "c": 9.478}, "sites": [["Mn", "2a", 0, 0, 0], ["Pd", "2b", 0.5, 0, 0.1604], ["Pd", "2b", 0.5, 0, 0.6602], ["Pd", "4c", 0.2476, 0, 0.3302], ["Pd", "4c", 0.2488, 0, 0.8303], ["Pd", "4d", 0, 0.25, 0.2527], ["Pd", "4e", 0.5, 0.2499, 0.4112], ["Pd", "8f", 0.242, 0.249, 0.5781], ["Zn", "2a", 0, 0, 0.501]], "relaxed_in": "r²SCAN", "starting_structure": "a calculated one from the Alexandria database"}, "values": {"anisotropy_constant_MJ_per_m3": 0.13, "anisotropy_energy_meV_per_magnetic_atom": 0.19, "easy_axis": "b", "hard_axis": "a", "direction_is_clear_of_the_k_point_error": true, "anisotropy_field_T": 0.78, "magnetic_hardness_parameter": 0.98, "bound_on_the_energy_product_kJ_per_m3": 33, "spin_magnetisation_T": 0.4, "orbital_moments_μB": {"spins along b": {"Mn": 0.018, "Pd1": 0.054, "Pd2": 0.048, "Pd3": 0.043, "Pd4": 0.038, "Pd5": 0.022, "Pd6": 0.043, "Pd7": 0.024}, "spins along c": {"Mn": 0.016, "Pd1": 0.047, "Pd2": 0.043, "Pd3": 0.037, "Pd4": 0.032, "Pd5": 0.027, "Pd6": 0.048, "Pd7": 0.028}}}, "ground_state": {"method": "r²SCAN", "program": "dft", "energy_above_hull_meV_per_atom": 34, "magnetic_order": "ferromagnetic"}, "notes_on_the_results": {"notes": ["Spin–orbit coupling is added to the collinear state by second variation. In r²SCAN the spin moments within atomic spheres are Mn 4.18, Pd1 0.34, Pd2 0.28, Pd3 0.30, Pd4 0.29, Pd5 0.26, Pd6 0.38, Pd7 0.27 μB. The magnetic atoms are taken to be those of Mn.", "The easiest direction is b. Spins along c cost 0.187 meV per magnetic atom more, and along a, the hardest, 0.361. The barrier between the first two is K = 0.126 MJ/m³, to within about 0.052 from the k-points and how they are summed.", "In meV per magnetic atom, the energy along c less that along b is made of +0.128 from spin–orbit coupling in second variation with smearing, +0.073 from removing the smearing and −0.014 from the dipolar fields between the atoms (without a sample's shape). Half the change in each element's spin–orbit energy is Mn +0.142, Pd −0.032, Zn +0.007. That splits what two elements cause together equally between them, and would add up to the first part if second order were exact. The shares leave out what removing the smearing adds, so they are at best a rough guide to which element causes the anisotropy.", "Orbital moments are means over a site's atoms, projected on orthogonalised (Löwdin) atomic orbitals, in second variation, and positive where parallel to the atom's spin.", "The dipolar part is summed over the spin density of the run without spin–orbit coupling. It leaves out each atom's field on itself, taking an atom to be all the points that lie nearest to it.", "In its projected form, r²SCAN sees the spin density only along the direction that is being tested, so a tilt of the spins away from that direction has no exchange field.", "The finest k-mesh has 4,860 points. The directions' energies are summed on it by tetrahedra, which have no smearing but converge more slowly with the k-mesh. The density, the spin and orbital moments and the elements' shares have a Gaussian smearing of 0.1 eV. The PAW data and the cutoff, of 528 eV, are the defaults of the DFT code."]}, "run_times": {"this_property": ["r²SCAN single point (16 atoms, 180 k-points, spin-polarised): 52 s on 8 vCPUs (Intel Xeon).", "NumPy and SciPy, dipolar sum over the spin density: 7 s on 8 vCPUs (Intel Xeon).", "r²SCAN single point with force-theorem magnetic anisotropy, continued from the converged state, 2 runs (16 atoms, 180 k-points, spin-polarised): 10 min (1,440-point k-mesh for the non-self-consistent bands) and 22 min (4,860-point k-mesh for the non-self-consistent bands) on 8 vCPUs (Intel Xeon).", "Together these used 4.4 vCPU-hours."]}}